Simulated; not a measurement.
{"formula": "Pa2NiC2", "space_group": "I4/mmm", "property": "electric field gradients and quadrupole couplings", "method": {"name": "r²SCAN", "program": "our DFT code", "known_error": "In our tests on 74 crystals, 83 quadrupole couplings of various elements lay typically 10% from the measured ones, and within 25% four times in five, though small ones can be far off."}, "notes": ["The gradients are for atoms at rest. Vzz is the tensor's principal value of largest size. A coupling is the size of eQVzz/h, for the isotope's tabulated quadrupole moment Q (Stone, IAEA, INDC(NDS)-0833, 2021).", "Spin–orbit coupling is left out, which can move the gradients at and beside Pa. In our tests it moved some heavy elements' by next to nothing, and Bi's in Bi₂Se₃ by over half.", "The gradient at Ni is less sure than the known error says. In our repeats of gradients over 0.3 × 10²¹ V/m² that passed our other checks, our DFT code's and VASP's sizes differed by over a quarter at 17 of 48 sites of Ni and 12 of 44 of Ir, against 4% of all others.", "The remaining notes are on the crystal's structure and ground state.", "Few compounds of Pa have been made, so a missing competing phase is likelier than usual.", "DFT can miss strong correlation in the 5f bands of protactinium, so the real states at the Fermi level may be quite different."], "caution": "Some of these results are doubtful; see the notes after them.", "values": {"sites": {"Pa": {"Vzz_1e21_V_per_m2": null}, "Ni": {"Vzz_1e21_V_per_m2": -6.33, "asymmetry": 0.0, "Vzz_axis": "along c (towards a neighbouring C)", "isotope": "61Ni", "quadrupole_coupling_size_MHz": 24.8, "highest_NQR_line_MHz": 12.4}, "C": {"Vzz_1e21_V_per_m2": 0.05, "asymmetry": 0.0}}}, "structure": {"cell": {"a": 3.588, "c": 11.923}, "sites": [["Pa", "4e", 0, 0, 0.3554], ["Ni", "2a", 0, 0, 0], ["C", "4e", 0, 0, 0.1621]], "relaxed_in": "r²SCAN", "starting_structure": "a guess, made by putting other elements into another crystal's structure, and relaxing or resizing it with learned potentials"}, "ground_state": {"method": "r²SCAN", "program": "our DFT code", "energy_above_hull_meV_per_atom": 0, "magnetic_order": "none"}, "notes_on_the_results": {"notes": ["In 10²¹ V/m², Vzz comes out as +53.6 (asymmetry 0.00) at Pa. That isn't given as a value, since the f shell may be partly filled, and this calculation can't be relied on for which of its orbitals are filled.", "By Löwdin's projections, Ni's d orbitals hold 8.68 electrons, and dxy + dx²−y² − (dxz + dyz)/2 − dz² is +0.26, with z along the axis of Vzz. These counts move charge from anions to cations, so they compare only between sites with like neighbours, and to about 0.03 electron. A positive imbalance makes Vzz more positive, but uneven p orbitals, which aren't counted, often outweigh it.", "At C, a coarser mesh of k-points may change the gradient by up to a quarter, or by 0.04 × 10²¹ V/m² where it is small."]}, "run_times": {"this_property": ["Our DFT code, r²SCAN single point with electric field gradients (5 atoms, 6,561 k-points): 35 s on 16 vCPUs (Intel Xeon).", "Our DFT code, r²SCAN single point with electric field gradients (5 atoms, 2,700 k-points): 37 s on 4 vCPUs (Intel Xeon).", "Our DFT code, r²SCAN single point (5 atoms, 1,125 k-points): 27 s on 4 vCPUs (Intel Xeon).", "Together these used 14 vCPU-minutes."]}}